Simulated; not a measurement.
{"formula": "CoNi2P", "space_group": "Pnma", "property": "relaxed structure and formation energy", "method": {"name": "r²SCAN", "program": "dft", "known_error": "On magnetic metals in our tests, it missed measured formation enthalpies by 0.08 eV per atom and volumes by 2% on average. Its competing phases and elements may have used any of our builds. Put on one zero, their energies agreed within 0.13 meV per atom in nine of ten, but about one magnetic run in fifty ended in another state."}, "notes": ["A learned potential took the relaxation's first steps, and DFT finished it. No distortion of lower symmetry was looked for, except any that an order of spins or orbitals brings, so the crystal may be unstable against one.", "The hull is built from a list of measured and predicted phases of these elements, in the same method. Most of those were relaxed by a learned potential and then loosely by DFT, which in a few left the potential's cell as it was.", "In our tests the cohesive energies of 22 transition metals missed by 0.4 eV per atom on average, and a compound carries its elements' errors in proportion.", "The states at the Fermi level are averaged over about 0.1 eV.", "Our list of phases has no other structure of this formula, so none was compared.", "r²SCAN puts the magnetic metals Cr, Fe and Co too low in energy beside many of their compounds, so one that has been made can seem unstable, most of all where that element is among its competing phases. In our tests, the formation energies of CoSb, Co₂P, Zr₂Co, HfCo₂, FeGe, FeSi and Cr₃Si lay about 0.1 to 0.2 eV per atom above measured ones, but those of Pt's alloys with Cr or Fe (CrPt₃, FePt, FePt₃ and Fe₃Pt) lay about as far below.", "r²SCAN can give a metal moments that are too large, or that the real one lacks, and can choose the wrong order."], "values": {"formation_energy_eV_per_atom": -0.322, "energy_above_hull_meV_per_atom": 88, "cohesive_energy_eV_per_atom": 4.68, "band_gap_eV": 0.0, "states_at_fermi_level_per_eV_per_atom": 0.38, "unenhanced_sommerfeld_coefficient_mJ_per_K2_per_mol_of_atoms": 0.89, "density_g_per_cm3": 7.84, "volume_Å3_per_atom": 10.98, "magnetic_order": "ferromagnetic", "kind_of_order_is_decided_in_this_method": true, "net_moment_μB_per_formula_unit": 1.72, "dimensions_of_bonding": 3, "is_polar": false, "nearest_neighbours_Å": {"Ni–P": 2.21, "Co–P": 2.28}, "neighbours": {"Co": "3 P (1 at 2.28, 1 at 2.31 and 1 at 2.44 Å) and 10 Ni at 2.64 to 2.74 Å", "Ni": "3 P (1 at 2.21 and 2 at 2.22 Å), 4 Ni (2 at 2.49 and 2 at 2.50 Å) and 5 Co at 2.64 to 2.74 Å", "P": "6 Ni (2 at 2.21 and 4 at 2.22 Å) and 3 Co (1 at 2.28, 1 at 2.31 and 1 at 2.44 Å)"}, "shortest_distances_of_other_pairs_Å": {"Co–Co": 3.34}, "lowest_mixture_of_other_formulas": [{"formula": "Ni3P", "space_group": "I-4", "share_of_atoms": 0.5, "formation_energy_eV_per_atom": -0.438, "structure_is_from": "the Materials Project"}, {"formula": "CoNiP", "space_group": "P-62m", "share_of_atoms": 0.375, "formation_energy_eV_per_atom": -0.51, "structure_is_from": "the Materials Project"}, {"formula": "Co", "share_of_atoms": 0.125}], "energy_above_that_mixture_meV_per_atom": 88}, "structure": {"cell": {"a": 6.15, "b": 6.541, "c": 4.367}, "sites": [["Co", "4c", 0.0242, 0.25, 0.1004], ["Ni", "8d", 0.176, 0.0593, 0.612], ["P", "4c", 0.3782, 0.25, 0.9202]], "relaxed_in": "r²SCAN", "before_relaxation": {"source": "a calculated one from the Alexandria database", "space_group": "Pnma", "cell": {"a": 6.106, "b": 6.802, "c": 4.244}, "sites": [["Co", "4c", 0.0238, 0.25, 0.0871], ["Ni", "8d", 0.1764, 0.0614, 0.6069], ["P", "4c", 0.3747, 0.25, 0.936]]}}, "notes_on_the_results": {"notes": ["Through its 3 P, Co shares edges with 2 Ni, and corners with 6 Co (Co–P–Co 93 to 135°) and 14 Ni. Through its 3 P, Ni shares edges with 1 Co and 2 Ni, and corners with 7 Co and 11 Ni (Ni–P–Ni 68 to 138°).", "The formation energy is relative to ferromagnetic fcc Co (lower in r²SCAN than its usual form), ferromagnetic fcc Ni and black P (measured enthalpies usually start from red P or else from white P, which lies higher)."]}, "run_times": {"relaxation_and_ground_state": ["The learned potential PET-OMat, first guess at the structure, which DFT may not use (16 atoms): 8 s on 4 vCPUs (Intel Xeon).", "r²SCAN single point, 2 runs (16 atoms): 20 s (200 k-points, light settings) and 29 s (54 k-points, spin-polarised) on 4 vCPUs (Intel Xeon).", "r²SCAN single point, 17 runs (spin-polarised): from 8 s (16 atoms, 200 k-points, light settings) to 49 s (16 atoms, 480 k-points) on 16 vCPUs, summing to 7.5 min.", "r²SCAN relaxation, 3 runs (spin-polarised): from 33 s (16 atoms, 224 k-points, 6 steps) to 66 s (32 atoms, 120 k-points, 5 steps) on 16 vCPUs (Intel Xeon), summing to 2.5 min.", "r²SCAN single point with band energies (16 atoms, 480 k-points, bands at 240 k-points, spin-polarised): 78 s on 16 vCPUs (Intel Xeon).", "Together these used 3.1 vCPU-hours."]}}